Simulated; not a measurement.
{"formula": "CaMn2C2", "space_group": "Fddd", "property": "plasma frequency and Fermi velocity", "method": {"name": "r²SCAN", "program": "The DFT code and BoltzTraP2 26.3.1", "known_error": "In our tests on 28 metals, its plasma frequencies missed the measured ones by 13% in the median and were mostly too high, most of all in the magnets Fe and FeSn, at 1.7 and 2.6 times the measured."}, "notes": ["BoltzTraP2 interpolated the bands from 343 irreducible k-points. The sums over the Fermi surface are at 300 K, without spin–orbit coupling. The plasma frequency is Drude's, unscreened. All electrons are taken to have one mean free path λ, which isn't calculated. Correlations that make electrons heavier are left out.", "These are the figures of the magnetic order that is given, and can change much with that order.", "The remaining notes are on the crystal's structure and ground state.", "r²SCAN can give a metal moments that are too large, or that the real one lacks, and can choose the wrong order."], "structure": {"origin_choice": 2, "cell": {"a": 6.111, "b": 8.591, "c": 9.243}, "sites": [["Ca", "8a", 0.125, 0.125, 0.125], ["Mn", "16g", 0.125, 0.125, 0.4917], ["C", "16f", 0.125, 0.4376, 0.125]], "relaxed_in": "r²SCAN", "starting_structure": "a calculated one, made by putting other elements into a structure from the Materials Project or the Crystallography Open Database and relaxing it with the learned potential PET-OMat"}, "values": {"plasma_frequency_eV": 2.14, "rms_fermi_velocity_1e5_m_per_s": 2.07, "resistivity_times_mean_free_path_1e-16_ohm_m2": 23.7, "lowest_plasma_frequency_eV": 2.07, "highest_plasma_frequency_eV": 2.26, "resistivity_times_mean_free_path_along_best_axis_1e-16_ohm_m2": 20.0, "resistivity_times_mean_free_path_along_worst_axis_1e-16_ohm_m2": 26.6}, "ground_state": {"method": "r²SCAN", "program": "dft", "energy_above_hull_meV_per_atom": 71, "magnetic_order": "antiferromagnetic"}, "notes_on_the_results": {"notes": ["The plasma frequency is 2.26 eV along a, 2.09 along b and 2.07 along c, with a root mean square of 2.14. On their own k-mesh, these sums have 0.50 states per eV and atom at the Fermi level.", "The resistivity times λ is 20.0 × 10⁻¹⁶ Ω m² along a, 25.5 along c and 26.6 along b, with a harmonic mean of 23.7."]}, "run_times": {"this_property": ["r²SCAN single point with band energies, 3 runs (10 atoms, 720 k-points, spin-polarised): from 25 s (bands at 111 k-points) to 56 s (bands at 343 k-points) on 16 vCPUs (AMD EPYC), summing to 2.0 min.", "BoltzTraP2, band interpolation and Boltzmann transport, 2 runs (10 atoms, 8 bands): 4 s (111 irreducible k-points) and 4 s (343 irreducible k-points) on 4 vCPUs (AMD EPYC).", "Together these used 33 vCPU-minutes."]}}